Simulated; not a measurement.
{"film": "Rh", "face": "Rh(211)", "precursor": "Rh(MeCp)(chd)", "co_reactants": ["O2", "H2"], "abbreviations": {"MeCpH": "1-methylcyclopentadiene, C6H8", "MeCp": "methylcyclopentadienyl, C6H7", "chd": "1,3-cyclohexadiene, C6H8", "C6H6": "benzene, C6H6"}, "about": "A calculated cycle of thermal atomic layer deposition (ALD), in growth on one face of the film itself, so it says nothing of nucleation on another material. Its values are calculated, and use a measurement only where they say so. The precursor and the process may never have been tried, and volatility wasn't calculated. * marks an adsorbed species, (g) a gas and (s) a solid. Formulas show which atoms are joined, and no multiple bonds.", "caveat": "In rev-vdW-DF2's tests of this slab with Cl, CO and an adatom, a finer k-mesh than the energies' moved an energy of adsorption by up to 0.02 eV (1.3%), a wider cell (where the site was the same) by 0.006 eV (0.4%), and more held layers by 0.03 eV (1.7%), where the percentages are of those energies' mean size. The clean slab has no moment in rev-vdW-DF2, but r²SCAN+rVV10 has a magnetic state that is 2 meV an atom lower, which isn't used.", "series": ["Thermal ALD on Rh(211) with O2 and then H2, in which the metal's precursor changes", "Thermal ALD on Rh(211) from Rh(MeCp)(chd), in which the co-reactant changes", "Thermal ALD from Rh(MeCp)(chd) and O2 and then H2, in which the film or its face changes"], "conditions": "Rh(MeCp)(chd) at 10 Pa for 2 s, then O2 at 100 Pa for 10 s, then H2 at 100 Pa for 10 s, each followed by 5 s in vacuum.", "method": {"slab": "The slab was cut from the crystal at rev-vdW-DF2's lattice (a = 3.811 Å), and is 8.4 Å thick, with its lowest 50% of atoms held. It has (111) terraces three atoms wide, between (100) steps.", "dft": "Plane-wave PAW DFT in our DFT code. Each adsorbed fragment and each step was calculated alone on a slab about 11 to 14 Å wide. Learned potentials proposed poses and paths, and rev-vdW-DF2 gave the structures and the adsorbates' harmonic vibrations. r²SCAN+rVV10, optB88-vdW and RPBE are single points on those. optB88-vdW is close kin to rev-vdW-DF2, so their agreement shows little. RPBE has no dispersion, and can leave a molecule unbound on those structures, which acts as a false barrier to its landing, so its kinetics means little for bulky precursors. r²SCAN+rVV10 would make this slab a magnet, so for states with a moment it ran without spin, and rev-vdW-DF2's change with spin was added. ", "network": "The steps were listed by rule: the loss of each ligand, the scissions of small fragments, chosen transfers of H and of ligands, and the ways to volatile products. A step outside that list may be faster. A metal complex or silane that any of our cycles doses is taken only in the pose in which it lands, even where a step makes it on the face. Some have a form that is lower by 0.2 to about 2 eV, so such a step can be far too slow. A larger ligand breaks down only by the one or two routes that a rough search with the learned potential PET-MAD found easiest, and takes H in one order. That choice matters: for one Ru precursor, adding other cycles' carbon fragments cut the growth 7 to 600 times, and the precursor's own deposition thousands of times.", "rates": "Harmonic transition-state theory, on the adsorbates' own modes less a saddle's lowest, with those under 50 cm⁻¹ raised to that, and ideal gases with their full entropy. There's no tunnelling, and equivalent paths count once. Diffusion and a molecule's landing in its adsorbed state are assumed to have no barrier. An atom joins or leaves a solid, with no barrier, as a bare adatom. On a flat face a lone one usually lies well above the solid, so the last ligand may leave more easily at a real step or island. A metal atom can also do so with one of the face's O, as at a kink, and in a further run with one halogen. Either can give etching, which may or may not be real. Where DFT's layers of a compound film's own elements, or of Al or Zn, gather into islands, atoms also pass straight between those and the solids, which can speed etching as well as growth, though a step's values are a lone adatom's. Other atoms first have to leave theirs.", "simulation": "Our own mean-field rate equations, with 15 sites a nm² and nothing fitted to measurements, ran from the clean face for up to 100 cycles. Residues can go on building up for thousands, so even a growth that isn't marked as still changing may later fall, or stop. By-products never return, one with a metal, Si or B but no C or H leaves no faster than its vapour pressure in that functional allows (where it isn't also a reactant, and the calculated solids and 100 Pa of O2 can make it up; RPBE's is often many powers of ten above the others', and can give false etching), and the face keeps its structure. In a cycle, residues stay on top and block the face, and a solid that their chemical potentials favour is only noted. The precursor was also run by itself, on the steps that all its cycles on this face share, and once more with its metal's carbides, nitrides, oxides and phosphides free to grow and one atomic layer of the film within reach. Any carbon of its own can also become graphite, with no barrier, in a third such run, and in no other. In those three its own O, and its N except on a nitride, are crowded as its other fragments are. No other solid has a surface of its own, so the model can miss the growth of an oxide that ends a real window. The cycles ended sooner only where they repeated exactly, or were very slow to integrate. Any others are marked as still changing if their deposit varied by over 5% plus 0.005 atoms a nm² in the last 30, unless they swing. A swing's mean can depend on the time steps. Bare foreign adatoms that are under 1e-20 a site name no solid, unless the face also holds islands of them, or bare carbon chains.", "crowding": "A fragment's binding weakens as in DFT's layers of it, or of one with the same two or more atoms other than H, and steeply beyond the densest, which a small cell can make too sharp for a large ligand. Any other, and NH3, is raised by the layer's spreading pressure times its van der Waals footprint, and if it's volatile by at most its binding. Any attraction in DFT's layers is left out, unless single atoms gather into islands. A gas with a calculated vapour pressure counts as volatile above 1e-4 Pa, a sharp switch that can itself start or stop the growth. Only this cycle's own layers lend their curves, so another cycle on this face may crowd the same fragment differently. A molecule that may lie on top of the layer takes almost no room, so one that evaporates slowly can pile up past a layer. A metal complex's saddle is raised as its reactants are, and any other by the mean of its two sides. There are no hydrogen bonds between unlike species, so NH3 and H2O are hindered too much. In 5678 of our rev-vdW-DF2 calculations of a fragment or a saddle in a layer of another, made after this rule was chosen, the mean rise was 0.52 eV, and 0.80 eV by this rule, whose mean error was 0.50 eV (77% of the rises' mean size). 40% of those layers were of O, CO, Cl or F, and 75% on pure metals. A full layer can jam, since a step's products need their whole size in it, which can give a false lack of growth. Growth can be very sensitive to those sizes: making one residue 7% smaller cut one cycle's a hundredfold, and giving fragments that differ only in H their own sizes, in place of one, moved some onsets by over 200 K, in several functionals alike. The model also assumes that H crowds only H, that bare metal atoms crowd only each other, that a co-reactant's own O, N, halogen, Si, B, Al or Zn species crowd only each other (but for O beside a halide or oxide precursor), and that all the rest crowd each other. In DFT's layers those groups do crowd each other. The assumption stands in for a real layer's defects and for reactions on top of it, so the groups' amounts can add up to more than a real face holds. One further run has a single group. Where a layer was calculated in two cells, and its lone fragment binds more strongly in the wider one than in the narrower, that gain is left out, as is any smaller repulsion."}, "checks_against_measurements": ["This model missed our pass mark against published processes (70% of each outcome right, and temperatures within 50 K, better than guessing their median and 75% in order). So did an earlier version, whose cases guided its changes. It ran at its own doses, on flat faces, and is fitted to no case, but wasn't built blind to any. Growth counted, self-limited or not, at any temperature that the paper tried, unless one foreign solid stayed favoured. The figures are rev-vdW-DF2's. Its new cases are too few for a pass. Of 6 processes that grew the metal, it grew it in 3, but all of those are just old cases with one more dose. In 6 that grew an oxide or a nitride, it grew no metal, but nothing else either. For 7 precursors, its temperatures of decomposition were a mean 219 K from the published ones (42% of the absolute temperature; +162 K with its sign), or 120 K (23%; +40 K) if their carbon can become graphite, against 85 K for guessing their median. Many of the published ones are only upper bounds, and one is disputed. On the old cases, which are no test of the changes, it grew the metal in 19 of the 24 that did (RPBE in 4, and rev-vdW-DF2 in 2 if every adsorbate crowds every other), and wrongly in 3 of the 11 that didn't. It was off by 78 K (16%; +58 K) in 18 lowest reported temperatures of growth, against 47 K for guessing, and by 267 K (50%; +255 K) in 8 of decomposition, or 126 K (24%; +37 K) with graphite, against 86 K. Temperatures outside 50 to 650 °C count as those ends, and without graphite 9 of the 15 precursors didn't decompose below 650 °C. Most of the processes that grew the metal burn the ligands of Ru, Rh or Ir, and none confirms the model's growth from a chloride, or of a silicide or an aluminide.", "Against the tabulated enthalpies of 26 whole reactions of 12 precursors (halides, carbonyls and RuO₄), for each molecule of precursor, the mean absolute error was 1.57 eV (47% of the mean size) in rev-vdW-DF2, 1.59 (47%) in r²SCAN+rVV10, 1.94 (57%) in optB88-vdW and 1.76 (52%) in RPBE. Every one was too far uphill in every method, so the methods' spread doesn't show this error. VASP repeated three of them in all but RPBE, and was a further 0.05 to 0.36 eV uphill (2% to 13% of the error). In rev-vdW-DF2, 93 differences between them of over 0.3 eV (5.1 on average) were 15% off, and 95% had the right sign. So rev-vdW-DF2 missed our pass mark (0.5 eV and 15%). For 3 that burn two precursors' ligands, the mean absolute error was 5.53 eV (8.9% of the mean size) in rev-vdW-DF2, 4.46 (7.1%) in r²SCAN+rVV10, 5.67 (9.1%) in optB88-vdW and 4.88 (7.8%) in RPBE. So rev-vdW-DF2 missed our pass mark (the same).", "Against 15 barriers of small molecules on Ru, Rh, Ir and NiAl, derived from measurements (three are those of functionals that match molecular beams, one of them RPBE), the mean absolute error was 0.41 eV (46% of the mean size) in rev-vdW-DF2, 0.50 (55%) in r²SCAN+rVV10, 0.35 (39%) in optB88-vdW and 0.16 (18%) in RPBE. On average rev-vdW-DF2 put the 7 from the gas 0.56 eV (77%) too low, the 5 splittings on the surface 0.29 eV (31%) too low and the 3 recombinations 0.28 eV (22%) too high. In rev-vdW-DF2, 29 differences between them of over 0.2 eV (0.87 on average) were 58% off, and 86% had the right sign. So rev-vdW-DF2 missed our pass mark (0.2 eV and 25%, with differences under 50% off and 85% right in sign). RPBE met it. Trends between faces are barely tested. No measured case had a halogen, a precursor or a large ligand, or was on Mo or a silicide.", "Against 9 binding energies of H, O and small molecules on Ru, Rh and Ir, derived from measurements, the mean absolute error was 0.33 eV (29% of the mean size) in rev-vdW-DF2, 0.49 (43%) in r²SCAN+rVV10, 0.33 (29%) in optB88-vdW and 0.29 (25%) in RPBE. In rev-vdW-DF2, all of them were too strong. RPBE's error is mostly that of NH₃ and two alkanes, which it binds too weakly or not at all. In rev-vdW-DF2, 7 differences between them of over 0.2 eV (0.61 on average) were 25% off, and 100% had the right sign. So rev-vdW-DF2 missed our pass mark (0.2 eV and 25%, with differences under 50% off and 85% right in sign). Trends between faces are barely tested. No measured case had a halogen, a precursor or a large ligand, or was on Mo or a compound."], "this_network": {"fragments": 102, "steps": {"with a saddle": 180, "with no saddle on their lowest proposed path": 2, "with an estimated top": 1}, "layers": 12}, "how_steps_are_given": "Each functional's list is the reaction energy and the barrier (electronic, in eV), and log10 of the rate constant per second at 200, 300 and 400 °C. All are for the bare face, and count from reactants that lie apart, so crowding changes them. A rate is the constant times each reactant's coverage, and a landing's is for one site at its dose's pressure. The bonds and the prefactor are rev-vdW-DF2's, and the prefactor goes with the electronic barrier at 300 °C. The lists of fastest steps rank only scissions, chosen transfers and desorption, and not additions or most other reverse steps, which may be faster.", "cycle": {"simulation": "rev-vdW-DF2's at 250 °C", "outcome": "self-limited growth", "its last cycle's balance for each Rh atom, to two figures, without traces but with side reactions, which an endless supply of gas can make huge": "Rh(MeCp)(chd)(g) + 0.39 H2(g) + 3 O2(g) → Rh(s) + 0.78 cyclo[C(CH2)CHCHCHCH](g) + 0.93 C6H6(g) + 1.7 CO2(g) + 2.7 H2O(g)", "doubt": "For its gases to leave at 250 °C, the model's crowding has to weaken their binding: cyclo[C(CH2)CHCHCHCH]'s by at least 1.7 eV. On a real face they may stay, or react in another way.", "route": "One closed route along that cycle's net flows, for one unit of Rh. Others run beside it, so its net reaction needn't be the balance. On balance this route takes up no H2.", "net": {"reaction": "Rh(MeCp)(chd)(g) + 3/4 O2(g) → Rh(s) + cyclo[C(CH2)CHCHCHCH](g) + C6H6(g) + 3/2 H2O(g)", "electronic energy, and free energy at 200, 300 and 400 °C with each gas at 1 bar, in eV": {"rev-vdW-DF2": [-2.52, -3.92, -4.19, -4.46], "r²SCAN+rVV10": [-2.3, -3.7, -3.98, -4.25], "optB88-vdW": [-2.63, -4.03, -4.3, -4.58], "RPBE": [-2.7, -4.1, -4.37, -4.65]}, "agreement": "The functionals agree on the sign at 300 °C, where they differ by up to 0.39 eV, or 9% of its mean size.", "by_other_methods": {"about": "Enthalpy at 298 K, partly from measurement. The gases and the solid's free atoms are in each method, in Gaussians, with rev-vdW-DF2's vibrations. The atoms condense by their elements' measured enthalpies of sublimation (CRC Handbook, 2000), and a compound forms from its elements in rev-vdW-DF2. It has no spin–orbit coupling, whose lowering of a heavy atom would put deposition further downhill. No rate or simulation uses it. Against the tabulated enthalpies of 12 reductions of gaseous halides and oxides by H₂, the mean absolute error was 0.46 eV (20% of the mean size) in ωB97M-V, 0.55 (23%) in ωB97M(2) and 0.35 (15%) in CCSD(T). So ωB97M-V missed our pass mark (0.5 eV and 15%). On the 26 reactions by which the slabs' methods were checked, the mean absolute error was 0.72 eV (21% of the mean size) in ωB97M-V, 0.85 (25%) in ωB97M(2) and 0.32 (9.4%) in CCSD(T). On the 3 that burn ligands, the mean absolute error was 1.68 eV (2.7% of the mean size) in ωB97M-V, 1.68 (2.7%) in ωB97M(2) and 0.32 (2.1%) in CCSD(T) (on the 1 that gave a value). No scored case had Rh or Ir.", "enthalpy_at_25_°C_eV": {"CCSD(T)": -2.7, "ωB97M-V": -3.09, "ωB97M(2)": -2.31}}}, "doses": [{"dose": "Rh(MeCp)(chd)", "sum": "Rh(MeCp)(chd)(g) → Rh(s) + cyclo[C(CH2)CHCHCHCH](g) + C6H6(g) + 3/2 H2(g)", "steps": [{"step": "Rh(MeCp)(chd)(g) → Rh(MeCp)(chd)*", "rev-vdW-DF2": [-3.31, 0.0, 3.7, 3.7, 3.6], "r²SCAN+rVV10": [-3.96, 0.0, 3.7, 3.7, 3.6], "optB88-vdW": [-3.23, 0.0, 3.7, 3.7, 3.6], "RPBE": [0.03, 0.03, -2.2, -2.2, -2.2]}, {"step": "Rh(MeCp)(chd)* → Rh(chd)* + (MeCp)*", "note": "Its top is the highest of several saddles.", "rev-vdW-DF2": [-1.84, 0.05, 12.4, 12.4, 12.5], "r²SCAN+rVV10": [-1.82, 0.05, 12.3, 12.4, 12.5], "optB88-vdW": [-1.88, 0.04, 12.4, 12.5, 12.5], "RPBE": [-2.44, 0.02, 12.6, 12.6, 12.7], "bonds_at_the_saddle": "Rh–C 2.21 Å", "log10_prefactor": 12.8}, {"step": "Rh(chd)* → Rh(cyclo[CH2CHCHCHCHCH])* + H*", "rev-vdW-DF2": [-0.44, 0.32, 10.6, 11.0, 11.3], "r²SCAN+rVV10": [-0.55, 0.3, 10.8, 11.2, 11.5], "optB88-vdW": [-0.35, 0.41, 9.7, 10.3, 10.7], "RPBE": [-0.31, 0.42, 9.5, 10.1, 10.6], "bonds_at_the_saddle": "C–H 1.46 Å", "log10_prefactor": 13.8}, {"step": "Rh(cyclo[CH2CHCHCHCHCH])* → Rh* + cyclo[CH2CHCHCHCHCH]*", "rev-vdW-DF2": [0.07, 0.62, 6.4, 7.5, 8.3], "r²SCAN+rVV10": [0.1, 0.65, 6.0, 7.2, 8.0], "optB88-vdW": [0.05, 0.59, 6.7, 7.8, 8.5], "RPBE": [0.08, 0.61, 6.4, 7.5, 8.3], "bonds_at_the_saddle": "Rh–C 3.25 Å", "log10_prefactor": 12.9}, {"step": "cyclo[CH2CHCHCHCHCH]* → C6H6* + H*", "rev-vdW-DF2": [-0.6, 0.38, 10.1, 10.6, 11.0], "r²SCAN+rVV10": [-0.7, 0.34, 10.5, 10.9, 11.3], "optB88-vdW": [-0.55, 0.46, 9.2, 9.8, 10.3], "RPBE": [-0.49, 0.5, 8.7, 9.5, 10.1], "bonds_at_the_saddle": "C–H 1.44 Å", "log10_prefactor": 13.9}, {"step": "(MeCp)* → cyclo[C(CH2)CHCHCHCH]* + H*", "rev-vdW-DF2": [-0.31, 0.41, 9.5, 10.0, 10.4], "r²SCAN+rVV10": [-0.43, 0.33, 10.4, 10.7, 11.0], "optB88-vdW": [-0.26, 0.5, 8.5, 9.2, 9.7], "RPBE": [0.0, 0.62, 7.2, 8.1, 8.8], "bonds_at_the_saddle": "C–H 1.46 Å", "log10_prefactor": 13.6}, {"step": "cyclo[C(CH2)CHCHCHCH]* → cyclo[C(CH2)CHCHCHCH](g)", "rev-vdW-DF2": [3.72, 3.72, -20.9, -14.1, -9.3], "r²SCAN+rVV10": [4.19, 4.19, -25.9, -18.2, -12.8], "optB88-vdW": [3.58, 3.58, -19.4, -12.8, -8.3], "RPBE": [2.05, 2.05, -3.1, 0.6, 3.2], "log10_prefactor": 18.6}, {"step": "C6H6* → C6H6(g)", "rev-vdW-DF2": [2.54, 2.54, -9.5, -4.9, -1.7], "r²SCAN+rVV10": [2.94, 2.94, -13.8, -8.4, -4.6], "optB88-vdW": [2.4, 2.4, -8.0, -3.7, -0.6], "RPBE": [0.98, 0.98, 7.2, 8.9, 10.1], "log10_prefactor": 17.5}, {"step": "2 H* → H2*, with no saddle by assumption", "times": "3/2", "note": "Many starts of H2* fell apart as they relaxed on the learned potential PET-MAD, so the simulation lets it split and rejoin with no saddle, beside any path that has one. DFT didn't test that.", "reaction_energy_eV": {"rev-vdW-DF2": 0.54, "r²SCAN+rVV10": 0.6, "optB88-vdW": 0.52, "RPBE": 0.48}}, {"step": "H2* → H2(g)", "times": "3/2", "rev-vdW-DF2": [0.59, 0.59, 8.3, 9.3, 10.0], "r²SCAN+rVV10": [0.75, 0.75, 6.5, 7.8, 8.7], "optB88-vdW": [0.52, 0.52, 9.0, 9.8, 10.4], "RPBE": [0.38, 0.38, 10.5, 11.1, 11.5], "log10_prefactor": 14.4}, {"step": "Rh* → Rh(s)", "reaction_energy_eV": {"rev-vdW-DF2": -0.4, "r²SCAN+rVV10": -0.39, "optB88-vdW": -0.38, "RPBE": -0.34}}]}, {"dose": "O2", "sum": "3/4 O2(g) → 3/2 O*", "steps": [{"step": "O2(g) → O2*", "times": "3/4", "rev-vdW-DF2": [-2.22, 0.0, 5.2, 5.1, 5.1], "r²SCAN+rVV10": [-2.15, 0.0, 5.2, 5.1, 5.1], "optB88-vdW": [-2.24, 0.0, 5.2, 5.1, 5.1], "RPBE": [-1.64, 0.0, 5.2, 5.1, 5.1]}, {"step": "O2* → 2 O*", "times": "3/4", "rev-vdW-DF2": [-2.45, 0.23, 10.8, 11.2, 11.5], "r²SCAN+rVV10": [-2.6, 0.33, 9.7, 10.3, 10.7], "optB88-vdW": [-2.46, 0.2, 11.1, 11.4, 11.7], "RPBE": [-2.34, 0.22, 10.9, 11.3, 11.6], "bonds_at_the_saddle": "O–O 1.72 Å", "log10_prefactor": 13.2}]}, {"dose": "H2", "sum": "3/2 H2(g) + 3/2 O* → 3/2 H2O(g)", "steps": [{"step": "H2(g) → H2*", "times": "3/2", "rev-vdW-DF2": [-0.59, 0.0, 5.8, 5.7, 5.7], "r²SCAN+rVV10": [-0.75, 0.0, 5.8, 5.7, 5.7], "optB88-vdW": [-0.52, 0.0, 5.8, 5.7, 5.7], "RPBE": [-0.38, 0.0, 5.8, 5.7, 5.7]}, {"step": "H2* → 2 H*, with no saddle by assumption", "times": "3/2", "note": "Many starts of H2* fell apart as they relaxed on the learned potential PET-MAD, so the simulation lets it split and rejoin with no saddle, beside any path that has one. DFT didn't test that.", "reaction_energy_eV": {"rev-vdW-DF2": -0.54, "r²SCAN+rVV10": -0.6, "optB88-vdW": -0.52, "RPBE": -0.48}}, {"step": "H* + O* → OH*", "times": "3", "rev-vdW-DF2": [-0.11, 0.82, 5.0, 6.4, 7.4], "r²SCAN+rVV10": [-0.13, 0.86, 4.5, 6.1, 7.1], "optB88-vdW": [-0.13, 0.88, 4.3, 5.9, 7.0], "RPBE": [-0.14, 0.95, 3.6, 5.3, 6.5], "bonds_at_the_saddle": "O–H 1.46 Å", "log10_prefactor": 13.6}, {"step": "2 OH* → H2O* + O*", "times": "3/2", "rev-vdW-DF2": [0.6, 0.68, 6.3, 7.4, 8.1], "r²SCAN+rVV10": [0.72, 0.75, 5.6, 6.7, 7.6], "optB88-vdW": [0.62, 0.68, 6.3, 7.3, 8.1], "RPBE": [0.54, 0.8, 5.0, 6.3, 7.2], "bonds_at_the_saddle": "O–H 1.30 Å, H–O 1.16 Å", "log10_prefactor": 13.3}, {"step": "H2O* → H2O(g)", "times": "3/2", "rev-vdW-DF2": [0.65, 0.65, 8.3, 9.4, 10.0], "r²SCAN+rVV10": [0.8, 0.8, 6.8, 8.1, 8.9], "optB88-vdW": [0.65, 0.65, 8.3, 9.3, 10.0], "RPBE": [0.23, 0.23, 12.8, 13.0, 13.1], "log10_prefactor": 15.1}]}]}, "competing_reactions": {"fastest_steps_of_each_reactant_and_ligand": {"Rh(MeCp)(chd)*": [{"step": "Rh(MeCp)(chd)* → Rh(chd)* + (MeCp)*", "values": "as above"}, {"step": "Rh(MeCp)(chd)* → Rh(cyclo[CH2CHCHCHCHCH])(MeCp)* + H*", "note": "Its top is the highest of several saddles.", "rev-vdW-DF2": [-1.94, 0.25, 10.4, 10.9, 11.2], "r²SCAN+rVV10": [-2.05, 0.36, 9.2, 9.9, 10.4], "optB88-vdW": [-1.89, 0.22, 10.7, 11.2, 11.5], "RPBE": [-2.2, 0.0, 13.0, 13.1, 13.1], "bonds_at_the_saddle": "C–H 1.11 Å", "log10_prefactor": 13.1}, {"step": "Rh(MeCp)(chd)* → Rh(MeCp)* + chd*", "note": "Its top is the highest of several saddles.", "rev-vdW-DF2": [-1.98, 0.25, 10.3, 10.8, 11.2], "r²SCAN+rVV10": [-2.0, 0.36, 9.2, 9.9, 10.4], "optB88-vdW": [-2.03, 0.22, 10.7, 11.1, 11.4], "RPBE": [-2.69, 0.0, 13.0, 13.1, 13.1], "bonds_at_the_saddle": "Rh–C 2.13 Å", "log10_prefactor": 13.1}, {"step": "Rh(MeCp)(chd)* → Rh(MeCp)(chd)(g)", "rev-vdW-DF2": [3.31, 3.31, -16.6, -10.4, -6.1], "r²SCAN+rVV10": [3.96, 3.96, -23.6, -16.1, -10.9], "optB88-vdW": [3.23, 3.23, -15.8, -9.7, -5.5], "RPBE": [-0.03, 0.0, 13.0, 13.1, 13.1], "log10_prefactor": 18.7}], "O2*": [{"step": "O2* → 2 O*", "values": "as above"}, {"step": "O2* → O2(g)", "rev-vdW-DF2": [2.22, 2.22, -6.6, -2.6, 0.2], "r²SCAN+rVV10": [2.15, 2.15, -5.9, -2.0, 0.7], "optB88-vdW": [2.24, 2.24, -6.9, -2.8, 0.0], "RPBE": [1.64, 1.64, -0.4, 2.5, 4.5], "log10_prefactor": 16.9}], "H2*": [{"step": "H2* → 2 H*", "rev-vdW-DF2": [-0.54, 0.01, 13.0, 13.1, 13.1], "r²SCAN+rVV10": [-0.6, 0.0, 13.0, 13.1, 13.1], "optB88-vdW": [-0.52, 0.03, 13.0, 13.1, 13.1], "RPBE": [-0.48, 0.02, 13.0, 13.1, 13.1], "bonds_at_the_saddle": "H–H 1.06 Å", "log10_prefactor": 13.2}, {"step": "H2* → H2(g)", "values": "as above"}], "(MeCp)*": [{"step": "(MeCp)* → cyclo[C(CH2)CHCHCHCH]* + H*", "values": "as above"}, {"step": "(MeCp)* + O* → cyclo[C(CH2)CHCHCHCH]* + OH*", "rev-vdW-DF2": [-0.42, 1.03, 2.8, 4.5, 5.7], "r²SCAN+rVV10": [-0.56, 1.02, 2.9, 4.6, 5.8], "optB88-vdW": [-0.39, 1.09, 2.2, 4.0, 5.2], "RPBE": [-0.14, 1.32, -0.3, 1.9, 3.5], "bonds_at_the_saddle": "C–H 1.35 Å, H–O 1.40 Å", "log10_prefactor": 13.5}], "chd*": [{"step": "chd* → cyclo[CH2CHCHCHCHCH]* + H*", "rev-vdW-DF2": [-0.32, 0.42, 9.5, 10.1, 10.5], "r²SCAN+rVV10": [-0.4, 0.4, 9.8, 10.3, 10.6], "optB88-vdW": [-0.24, 0.52, 8.5, 9.2, 9.7], "RPBE": [-0.09, 0.6, 7.6, 8.5, 9.1], "bonds_at_the_saddle": "C–H 1.46 Å", "log10_prefactor": 13.8}, {"step": "chd* → chd(g)", "rev-vdW-DF2": [2.94, 2.94, -13.0, -7.6, -3.9], "r²SCAN+rVV10": [3.33, 3.33, -17.1, -11.1, -6.8], "optB88-vdW": [2.88, 2.88, -12.4, -7.2, -3.5], "RPBE": [1.52, 1.52, 2.1, 4.8, 6.7], "log10_prefactor": 18.2}]}, "the_precursor_alone": {"about": "One dose and purge of the precursor on the clean face at 400 °C, in rev-vdW-DF2's simulation.", "gases_given_off_less_taken_up_per_nm2": {"H2(g)": 24, "Rh(MeCp)(chd)(g)": -14, "C6H6(g)": 12, "cyclo[C(CH2)CHCHCHCH](g)": 12, "chd(g)": 0.57}, "left_on_each_nm2": {"CCHCHCHC*": 3.0, "C*": 1.0, "C2*": 0.44, "CHCHC*": 0.056}, "doubt": "For its gases to leave at 400 °C, the model's crowding has to weaken their binding: cyclo[C(CH2)CHCHCHCH]'s by at least 1.1 eV. On a real face they may stay, or react in another way.", "one_of_its_routes": "Rh(MeCp)(chd)(g) → Rh(s) + cyclo[C(CH2)CHCHCHCH](g) + C6H6(g) + 3/2 H2(g)", "steps": [{"step": "Rh(MeCp)(chd)(g) → Rh(MeCp)(chd)*", "values": "as above"}, {"step": "Rh(MeCp)(chd)* → Rh(chd)* + (MeCp)*", "values": "as above"}, {"step": "Rh(chd)* → Rh(cyclo[CH2CHCHCHCHCH])* + H*", "values": "as above"}, {"step": "Rh(cyclo[CH2CHCHCHCHCH])* → Rh* + cyclo[CH2CHCHCHCHCH]*", "values": "as above"}, {"step": "cyclo[CH2CHCHCHCHCH]* → C6H6* + H*", "values": "as above"}, {"step": "(MeCp)* → cyclo[C(CH2)CHCHCHCH]* + H*", "values": "as above"}, {"step": "cyclo[C(CH2)CHCHCHCH]* → cyclo[C(CH2)CHCHCHCH](g)", "values": "as above"}, {"step": "C6H6* → C6H6(g)", "values": "as above"}, {"step": "2 H* → H2*, with no saddle by assumption", "times": "3/2", "values": "as above"}, {"step": "H2* → H2(g)", "times": "3/2", "values": "as above"}, {"step": "Rh* → Rh(s)", "values": "as above"}]}, "by_thermodynamics": {"about": "Each reactant's most favourable overall reaction by itself or with the film, whatever its rate, among the calculated solids and this network's gases, by rev-vdW-DF2's free energy at 300 °C.", "Rh(MeCp)(chd)": {"reaction": "Rh(MeCp)(chd)(g) → Rh(s) + 33/4 C(s) + 15/4 CH4(g)", "electronic energy, and free energy at 200, 300 and 400 °C with each gas at 1 bar, in eV": {"rev-vdW-DF2": [-4.95, -6.7, -7.03, -7.34], "r²SCAN+rVV10": [-5.11, -6.86, -7.19, -7.49], "optB88-vdW": [-5.15, -6.9, -7.22, -7.53], "RPBE": [-4.02, -5.77, -6.1, -6.41]}, "agreement": "The functionals agree on the sign at 300 °C, where they differ by up to 1.12 eV, or 16% of its mean size."}, "O2": {"reaction": "Rh(s) + O2(g) → RhO2(s)", "electronic energy, and free energy at 200, 300 and 400 °C with each gas at 1 bar, in eV": {"rev-vdW-DF2": [-2.83, -1.84, -1.65, -1.45], "r²SCAN+rVV10": [-3.03, -2.04, -1.85, -1.66], "optB88-vdW": [-3.05, -2.07, -1.87, -1.68], "RPBE": [-1.83, -0.85, -0.65, -0.46]}, "agreement": "The functionals agree on the sign at 300 °C, where they differ by up to 1.22 eV, or 81% of its mean size."}, "H2": "none"}, "decomposition_in_the_gas": {"method": "Single points in Gaussian bases in our DFT code, on PBE0-D3(BJ) structures, for the single steps that a search with the learned potential OrbMol-v2 found likeliest. Saddles have transition-state theory's rates, and bonds that break without one a ceiling, from rejoining at every collision. The rates are for 10 Pa of the vapour in 100 Pa of N2, and are forward ones alone, so less is lost where the products rejoin. Surfaces, chains and routes of several steps aren't counted, and can be far faster. Against 5 measured rates of silanes' and aluminium alkyls' eliminations at high pressure, the rates were off by a mean factor of 18.1 in ωB97M-V, 19.8 in PBE0-D3(BJ) and 86.0 in r²SCAN-D4. As free-energy barriers, in ωB97M-V, 8 differences between them of over 0.2 eV (0.68 on average) were 29% off, and 100% had the right sign. So ωB97M-V missed our pass mark (tenfold, with differences under 50% off and 85% right in sign). No transition metal's rate was checked, nor the slowing at low pressure. These rates aren't in the simulation.", "Rh(MeCp)(chd)": {"fastest_at_400_°C": "Rh(MeCp)(chd) → Rh(MeCp) + chd", "doubts": ["A cyclic diene can pass its hydrogens to the metal and on to another ligand, or lose them as H2, in several steps, which the total lacks.", "Some of these results are doubtful; see the notes after them."], "log10 of a ceiling on the calculated channels' forward rate per second at 200, 300 and 400 °C": {"ωB97M-V": [-13.5, -7.5, -3.3], "PBE0-D3(BJ)": [-15.7, -9.3, -4.8], "r²SCAN-D4": [-18.0, -11.2, -6.4], "ωB97M(2)": [-20.7, -13.4, -8.3], "CCSD(T)": [-19.2, -12.2, -7.3]}, "notes_on_the_results": {"doubts": ["The fastest channel, Rh(MeCp)(chd) → Rh(MeCp) + chd, needs a change of spin, so its real rate may be lower by many powers of ten.", "ωB97M-V's energy of Rh(MeCp)(chd) → Rh(MeCp) + chd is 52 kJ/mol below CCSD(T)'s 373 (both electronic), so the main value is unsure."]}}, "O2": {"fastest_at_400_°C": "O2 → 2 O", "log10 of a ceiling on the calculated channels' forward rate per second at 200, 300 and 400 °C": {"ωB97M-V": [-48.3, -38.7, -32.0], "PBE0-D3(BJ)": [-49.1, -39.4, -32.5], "r²SCAN-D4": [-51.4, -41.2, -34.1], "ωB97M(2)": [-47.9, -38.4, -31.7], "CCSD(T)": [-45.8, -36.6, -30.2]}}, "H2": {"fastest_at_400_°C": "H2 → 2 H", "log10 of a ceiling on the calculated channels' forward rate per second at 200, 300 and 400 °C": {"ωB97M-V": [-39.8, -31.6, -25.8], "PBE0-D3(BJ)": [-38.0, -30.1, -24.5], "r²SCAN-D4": [-39.4, -31.3, -25.6], "ωB97M(2)": [-39.8, -31.6, -25.8], "CCSD(T)": [-40.2, -31.9, -26.1]}}}}, "simulated_growth": {"about": "Simulated every 25 °C. Growth is the metal's atoms a nm² in the last cycle, and counts from 0.15. It's unlimited, as in chemical vapour deposition, if it's over 30 or if a dose of the precursor by itself still deposits over a quarter as much after 200 to 1,900 s of it, on the shared steps, which lack any traps or routes that this cycle's add. That deposit may then still be changing, by tenfold or more. What one reactant deposits otherwise is named at about that share, and etching is a net loss of the metal. Such rates assume an endless supply of gas. Self-limited growth needn't be saturated, since the cycle may clear the residues that stop a reactant by itself. A window is where growth is self-limited, the metal's share of the deposit is within 9 at.% of the film's, the precursor doesn't go on depositing with its residues, and no foreign solid is named. One is named only if it's favoured at the end of every dose (in unlimited growth, of the precursor's), among the elements and the incomplete set of compounds, nearly all binary, that were calculated. The face also has to hold over one atom a nm² of each of its foreign elements, even if only in whole ligands, so a solid may be favoured within a window too. Of several, the one that gains most for each of its atoms is named, though another may be more stable. Where the cycles swing, and no solid passes that test in all of them, one that passes it in over half of them is named. Wherever growth passed those tests as self-limited, up to five cycles were also run with the precursor's dose 100 times as long, and likewise with that of any co-reactant with Al or Zn. The precursor's part of a deposit is its metal, and that co-reactant's is all the rest. Unless that part was then under 4.5 atoms a nm², or under 7.5 times the usual growth, whole runs followed with the dose 10 and 100 times as long, and one that swings gives its mean. A rise from one length to the next is steep if each usual dose's length adds over 0.15 atoms a nm², and over a quarter of the usual growth. Growth doesn't count as self-limited where that part passes 45 atoms a nm² (80 for the precursor on a metal, with a co-reactant of Si or B, or with one of Al or Zn where the precursor alone deposits under 0.15) with or after a steep rise, even if it then levels off. Where the hundredfold dose gave under 45, but over 13.5 and over 22.5 times the usual growth, a dose 1,000 times as long was run too, which counts only if its own rise is steep. All those runs start from the clean face, which a longer dose can poison sooner, so a rise can be missed. The amounts are given up to 400 °C, and not for the further runs. All four functionals put every checked deposition from a halide, a carbonyl or RuO4 too far uphill, by about half of its enthalpy's mean size, so a lack of growth, or etching, may be false even where they agree.", "doubt": "At 125 °C in rev-vdW-DF2; 475 °C in optB88-vdW the deposit rises in step with the precursor's dose, though the precursor alone deposits almost nothing. That run has only the shared steps, and may crowd the precursor's own O, N or Si differently, so either result may be false. In the model all sites are alike, and each fragment and top has the best place that was found, so on this face every site can act as the step's edge, and the terraces have no paths of their own. As the precursor lands, a ligand already lets go of much of its hold on the metal, so its binding includes that, and its first barriers aren't those of the whole molecule. Whether a search finds such a form is partly chance, and can make similar precursors' binding differ by over 2 eV. The precursor's carbon has no sink in the model's main runs, so any that stays shuts the face, and limits the growth by assumption. A lack of deposition by the precursor alone, or a window's upper end, is therefore no sign that it's stable. In the other limit, if its carbon can also become graphite with no barrier, which may be too easy, the precursor alone first goes on depositing at 100 °C in rev-vdW-DF2. Only bare C atoms and chains become graphite, so any other fragments can jam the face, and delay that by over 100 K. RhO2 leaves as fast as its vapour pressure in the model allows at 350 to 425 °C in RPBE. That rate is an upper bound, and the pressure can be several powers of ten off, so any etching, onset or end of growth there is unsure. Growth counts as self-limited at 500 to 550 °C in optB88-vdW, though it's unlimited at a lower temperature. Only thresholds tell the two apart, so it may still rise in step with the dose. Growth counts as self-limited at 175 to 250 and 350 to 425 °C in rev-vdW-DF2, but may not be saturated, since at up to 100 K less the deposit rises steeply with a longer dose. At 50 °C in RPBE the cycles don't settle, but swing, and their mean is given. Such swings need the model's uniform layer, and may not be real. Up to 400 °C the film is etched as RhO2 in only some functionals (375 to 400 °C in RPBE), so that may be their error. At 375 °C that gas's vapour pressure is about 1e-17 Pa in rev-vdW-DF2, 1e-23 Pa in r²SCAN+rVV10, 1e-18 Pa in optB88-vdW and 1e-5 Pa in RPBE. Near or below the simulated amounts of O*, DFT's layers rebuild the face or react, so their saturation is unsure, and a real face may go on reacting.", "rev-vdW-DF2": {"outcomes": {"50 to 75 °C": "self-limited growth, with solid C favoured", "100 °C": "self-limited growth", "125 to 150 °C": "growth; the deposit rises steeply with a longer dose of Rh(MeCp)(chd), to several layers", "175 to 250 °C": "self-limited growth", "275 to 325 °C": "growth; the deposit rises steeply with a longer dose of Rh(MeCp)(chd), to several layers", "350 to 600 °C": "self-limited growth", "625 to 650 °C": "unlimited growth, with solid C favoured"}, "°C": [100, 150, 200, 250, 300, 350, 400], "Rh in a cycle": [0.65, 5.5, 18, 9.7, 9.3, 16, 14], "Rh from the precursor alone, with no sink for its carbon": [0, 0.096, 0.22, 0.2, 0.082, 0, 0], "Rh from the precursor alone, if its residues can form solids, and its carbon graphite, with no barrier": [0.34, 0.021, 0.27, 16, 22, 29, 33], "atoms a nm² in a cycle with longer doses of Rh(MeCp)(chd)": {"50 °C, where a longer dose's amounts are still changing": {"times as long": [1, 10, 100], "Rh": [0.28, 0.63, 1.3]}, "75 °C, where a longer dose's amounts are still changing": {"times as long": [1, 10, 100], "Rh": [0.68, 2.9, 5.0]}, "100 °C, where a longer dose's amounts are still changing": {"times as long": [1, 10, 100], "Rh": [0.65, 4.1, 0.084]}, "125 °C": {"times as long": [1, 10, 100], "Rh": [0.48, 6.1, 56]}, "150 °C": {"times as long": [1, 10, 100], "Rh": [5.5, 24, 58]}, "250 °C": {"times as long": [1, 10, 100], "Rh": [9.7, 19, 81]}, "275 °C": {"times as long": [1, 10, 100], "Rh": [7.4, 28, 110]}, "300 °C": {"times as long": [1, 10, 100], "Rh": [9.3, 43, 120]}, "325 °C": {"times as long": [1, 10, 100], "Rh": [15, 57, 120]}}, "still_changing_in_the_last_cycle": "50 and 125 °C", "C left in broken ligands by its first dose": [14, 14, 16, 16, 16, 17, 17]}, "r²SCAN+rVV10": {"outcomes": {"50 to 75 °C": "no growth of Rh, with solid C favoured", "100 °C": "self-limited growth, with solid C favoured", "125 °C": "self-limited growth", "150 to 175 °C": "no growth of Rh", "200 to 650 °C": "self-limited growth"}, "°C": [100, 150, 200, 250, 300, 350, 400], "Rh in a cycle": [0.22, 0.021, 3.5, 3.5, 3.1, 2.2, 3.0], "Rh from the precursor alone, with no sink for its carbon": [0, 0, 0, 0, 0, 0.028, 0.029], "Rh from the precursor alone, if its residues can form solids, and its carbon graphite, with no barrier": [0, 0.026, 0.016, 0.074, 5.8, 14, 23], "atoms a nm² in a cycle with longer doses of Rh(MeCp)(chd)": {"350 °C": {"times as long": [1, 10, 100], "Rh": [2.2, 3.7, 18]}, "375 °C": {"times as long": [1, 10, 100], "Rh": [2.5, 6.3, 21]}}, "still_changing_in_the_last_cycle": "125 to 150 °C", "earlier_cycles_that_did_grow_where_the_last_doesn't,_if_ten_or_more": {"150 °C": 25}, "where_the_layer_swings_from_cycle_to_cycle_so_that_the_last_ones'_mean_is_given": "200 °C", "C left in broken ligands by its first dose": [20, 20, 20, 20, 19, 16, 16], "at_75_°C_where_the_cycles_give_no_growth": {"left_on_each_nm2": {"H*": 5.7, "CCHCHCHCC*": 3.2, "CCHCHCHC*": 0.22}, "most_limiting_step": "cyclo[C(C)CCHCHCH]* → CCHCHCHCC*, in the dose and purge of Rh(MeCp)(chd). Its barrier on the bare face is 0.74 eV. Made ten times faster both ways, it raises the growth a few cycles later from 0.027 to 0.19, the most of 26 tried that pile up no residue. Over the last 20 of 200 more cycles the mean growth is 0.17 with that haste, and 0.025 without."}}, "optB88-vdW": {"outcomes": {"50 to 100 °C": "unlimited growth, with solid C favoured", "125 °C": "growth; the deposit rises steeply with a longer dose of Rh(MeCp)(chd), to several layers", "150 to 400 °C": "unlimited growth, with solid C favoured", "425 to 475 °C": "growth; the deposit rises steeply with a longer dose of Rh(MeCp)(chd), to several layers", "500 to 550 °C": "self-limited growth", "575 to 650 °C": "unlimited growth, with solid C favoured"}, "°C": [100, 150, 200, 250, 300, 350, 400], "Rh in a cycle": [580, 120, 140, 54, 42, 41, 34], "Rh from the precursor alone, with no sink for its carbon": [370, 2.0, 1.9, 1.1, 0.099, 0, 0], "Rh from the precursor alone, if its residues can form solids, and its carbon graphite, with no barrier": [370, 0.21, 2.2, 9.6, 46, 61, 74], "atoms a nm² in a cycle with longer doses of Rh(MeCp)(chd)": {"125 °C, where a longer dose's amounts are still changing": {"times as long": [1, 10, 100], "Rh": [27, 2.5, 930]}}, "still_changing_in_the_last_cycle": "125 °C", "C left in broken ligands by its first dose": [14, 14, 16, 16, 17, 18, 18]}, "RPBE": {"outcomes": {"50 to 350 °C": "no growth of Rh", "375 to 650 °C": "etching"}, "°C": [100, 150, 200, 250, 300, 350, 400], "Rh in a cycle": [0.033, 0.034, 0.095, 0.1, 0.1, 0.037, -1.8], "Rh from the precursor alone, with no sink for its carbon": [0.033, 0.034, 0.037, 0.04, 0.047, 0.052, 0.059], "Rh from the precursor alone, if its residues can form solids, and its carbon graphite, with no barrier": [0.033, 0.034, 0.037, 0.04, 0.047, 0.052, 0.059], "where_the_layer_swings_from_cycle_to_cycle_so_that_the_last_ones'_mean_is_given": "50 °C", "C left in broken ligands by its first dose": [0.84, 0.68, 0.64, 0.62, 0.63, 0.64, 0.67], "at_350_°C_where_the_cycles_give_no_growth": {"left_on_each_nm2": {}, "most_limiting_step": "Rh(MeCp)(chd)(g) → Rh(MeCp)(chd)*, in the dose and purge of Rh(MeCp)(chd). Its barrier on the bare face is 0.03 eV. Made ten times faster both ways, it raises the growth a few cycles later from 0.037 to 0.14, the most of 34 tried that pile up no residue. Over the last 20 of 200 more cycles the mean growth is 0.14 with that haste, and 0.037 without."}}, "rev-vdW-DF2, if every adsorbate crowds every other": {"50 °C": "no growth of Rh, with solid C favoured", "75 to 175 °C": "unlimited growth, with solid C favoured", "200 °C": "self-limited growth, with solid C favoured", "225 °C": "self-limited growth", "250 °C": "self-limited growth, with solid C favoured", "275 to 450 °C": "unlimited growth, with solid C favoured", "475 °C": "growth; the deposit rises steeply with a longer dose of Rh(MeCp)(chd), to several layers", "500 to 650 °C": "self-limited growth"}}, "one_simulated_cycle": {"about": "Cycle 3 of rev-vdW-DF2's simulation at 250 °C, on each nm². Only the largest amounts are given.", "doses": [{"dose": "Rh(MeCp)(chd)", "gases_given_off_less_taken_up": {"H2(g)": 19, "Rh(MeCp)(chd)(g)": -9.7, "C6H6(g)": 9.0, "cyclo[C(CH2)CHCHCHCH](g)": 7.6, "chd(g)": 0.067}, "left_after_its_purge": {"CCHCHCHC*": 2.7, "C*": 2.7}}, {"dose": "O2", "gases_given_off_less_taken_up": {"O2(g)": -30, "CO2(g)": 16, "H2O(g)": 4.1}, "left_after_its_purge": {"O*": 22}}, {"dose": "H2", "gases_given_off_less_taken_up": {"H2(g)": -22, "H2O(g)": 22}, "left_after_its_purge": {}}]}, "simulated_window_up_to_400_°C": {"rev-vdW-DF2": "100, 175 to 250 and 350 to 400 °C", "r²SCAN+rVV10": "125 and 200 to 400 °C", "optB88-vdW": "none", "RPBE": "none", "agreement": "The functionals disagree on whether there is one.", "rev-vdW-DF2, if every adsorbate crowds every other": "225 °C", "what the precursor's own deposition leaves of each window if its carbon can also become graphite with no barrier": {"rev-vdW-DF2": "175 to 225 °C", "r²SCAN+rVV10": "125, 200 to 250 and 325 °C"}, "caveat": "Within rev-vdW-DF2's window, a long dose of the precursor by itself favours solid C. It might go on decomposing on that solid, which the model can't show, so a real window may end far lower.", "solids_within_a_cycle": "At 250 °C rev-vdW-DF2 favours solid C after Rh(MeCp)(chd), by 0.93 eV an atom; and RhO2 after O2, by 0.48 eV an atom. The model keeps such atoms on top, for another dose to remove, so a real film may be less pure, or that solid.", "self-limited growth, without the window's other conditions": {"rev-vdW-DF2": "50 to 100, 175 to 250 and 350 to 400 °C", "r²SCAN+rVV10": "100 to 125 and 200 to 400 °C", "optB88-vdW": "none", "RPBE": "none"}}}